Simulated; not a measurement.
{"formula": "Ca4AuSnN2", "space_group": "Amm2", "property": "orbital make-up of the electronic states", "method": {"name": "r²SCAN, with Löwdin's projections of the states", "program": "our DFT code", "known_error": "In our tests on 61 crystals, our DFT code and VASP agreed within 0.05 eV on a centre and 1 point on a share nine times in ten, but another choice of orbitals often changes a share by 10 to 60% of itself, and typically moves a centre by 0.1 eV, or by 0.3 for an early metal's d and 0.7 for a metal's p."}, "notes": ["Our DFT code projects the states on free atoms' orbitals, made orthogonal by Löwdin's method, and our own script averages over energy, so counts and shares are approximate.", "A shell's centre is the mean energy of the middle 80% of its filled states, over all its element's atoms, and its marks are the means around their 10% and 90% points. Its count includes its share of the bonds, so a formally empty shell has one too.", "What a shell has below the lowest energy that is counted, as in the 2s bands of N, O and F, is left out, so its count can be short.", "Energies are from the Fermi level, and states are counted down to −12 eV, or −17 for Sn 5s. A shell may have gaps between its marks, so its centre is a mean and needn't be a level. Weight in a distant band can pull a mark far out, and the centre too.", "Densities of states are of both spins, and are converged to about 5%, except beside narrow peaks and in dips. Those at the Fermi level are averaged over about 0.1 eV, so beside a steep edge they take in its tail.", "The rest of the states lies in shells that aren't named, such as most elements' outer s, or in no orbital, as between the atoms. Most metals' empty p shells aren't projected on, so their neighbours' counts and shares take in part of that weight.", "The empty d shell of Ca is projected on for the shares, and not for the counts.", "The d shell of Ca is wide enough to take in part of the neighbours' states, so its weight at the Fermi level can be too high.", "These states are calculated without spin–orbit coupling, which would split Au 5d and Sn 5p."], "structure": {"cell": {"a": 4.931, "b": 3.543, "c": 19.208}, "sites": [["Ca", "2a", 0, 0, 0], ["Ca", "2a", 0, 0, 0.1676], ["Ca", "2b", 0.5, 0, 0.3959], ["Ca", "2b", 0.5, 0, 0.5648], ["Au", "2a", 0, 0, 0.8105], ["Sn", "2b", 0.5, 0, 0.7498], ["N", "2a", 0, 0, 0.5843], ["N", "2b", 0.5, 0, 0.9785]], "relaxed_in": "r²SCAN", "starting_structure": "a calculated one from the Open Quantum Materials Database"}, "values": {"filled_shells": {"Au 5d": {"electrons_per_atom": 9.8, "centre_eV": -4.54, "lower_mark_eV": -5.1, "upper_mark_eV": -3.7}, "Sn 5s": {"electrons_per_atom": 1.7, "centre_eV": -7.23, "lower_mark_eV": -8.7, "upper_mark_eV": -2.8}, "Sn 5p": {"electrons_per_atom": 3.4, "centre_eV": -2.17, "lower_mark_eV": -5.2, "upper_mark_eV": -0.4}, "N 2p": {"electrons_per_atom": 4.8, "centre_eV": -1.46, "lower_mark_eV": -2.3, "upper_mark_eV": -1.0}}, "states_at_the_fermi_level_per_eV_per_atom": 0.21, "mean_states_per_eV_per_atom_in_ranges_from_the_fermi_level": {"−1.5 to 0 eV": 0.71, "−0.3 to 0 eV": 0.16, "0 to 0.3 eV": 0.3, "0 to 1.5 eV": 0.22}, "shares_at_the_fermi_level_percent": {"Sn 5p": 34, "Ca 3d": 23, "N 2p": 11, "Au 5d": 3, "Sn 5s": 2, "the rest": 27}, "states_at_the_fermi_level_per_eV_per_atom_of_its_element": {"Ca 3d": 0.097, "Au 5d": 0.059, "Sn 5s": 0.03, "Sn 5p": 0.57, "N 2p": 0.095}}, "ground_state": {"method": "r²SCAN", "program": "our DFT code", "energy_above_hull_meV_per_atom": 37, "magnetic_order": "none"}, "notes_on_the_results": {"notes": ["Within 1.5 eV of the Fermi level the density of states, per eV and atom and averaged over about 0.1 eV, is highest (2.07) at −1.20 eV. It stays above half of that from −1.38 to −1.02 eV. Within 1.5 eV of the Fermi level it is lowest (0.12) at +1.45 eV."]}, "run_times": {"this_property": ["Our DFT code, r²SCAN single point with density of states, 2 runs (8 atoms, 700 k-points, 4,693-point k-mesh for the density of states): 66 to 72 s each on 16 vCPUs (AMD EPYC).", "Of these, the runs added for the analysis of the shells (methods run: r²SCAN) used 19 vCPU-minutes.", "Of these, the runs added for the analysis of the Fermi level (methods run: r²SCAN) used 18 vCPU-minutes.", "A calculation may also rest on runs that weren't added for it."]}}